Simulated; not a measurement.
{"formula": "Tl2Pd2O7", "space_group": "Fd-3m", "property": "electric field gradients and quadrupole couplings", "method": {"name": "r²SCAN", "program": "dft", "known_error": "In our tests on 74 crystals, 83 quadrupole couplings of various elements lay typically 10% from the measured ones, and within 25% four times in five, though small ones can be far off."}, "notes": ["The gradients are for atoms at rest. Vzz is the tensor's principal value of largest size. A coupling is the size of eQVzz/h, for the isotope's tabulated quadrupole moment Q (Stone, IAEA, INDC(NDS)-0833, 2021). A site's number counts its element's sites in the structure's order.", "Spin–orbit coupling is left out, which can move the gradients at and beside Tl. In our tests it moved some heavy elements' by next to nothing, and Bi's in Bi₂Se₃ by over half.", "We haven't compared a gradient at Tl with measurement, so the known error doesn't cover it.", "The remaining notes are on the crystal's structure and ground state.", "In our tests on compounds of Rh, Ir, Pd, Pt or Au with oxygen or a halogen, the gap in r²SCAN was typically 30 to 50% narrower than HSE06's, which may itself be too wide.", "With spin–orbit coupling a gap in r²SCAN is usually too narrow, so it needn't be nearer the real one than the gap without."], "values": {"sites": {"Tl": {"Vzz_1e21_V_per_m2": -20.0, "asymmetry": 0.0}, "Pd": {"Vzz_1e21_V_per_m2": null}, "O1": {"Vzz_1e21_V_per_m2": 0.0}, "O2": {"Vzz_1e21_V_per_m2": -10.9, "asymmetry": 0.76, "Vzz_axis": "along ⟨110⟩", "isotope": "17O", "quadrupole_coupling_size_MHz": 6.73, "highest_NQR_line_MHz": 1.85}}}, "structure": {"origin_choice": 2, "cell": {"a": 10.136}, "sites": [["Tl", "16c", 0, 0, 0], ["Pd", "16d", 0.5, 0.5, 0.5], ["O", "8a", 0.125, 0.125, 0.125], ["O", "48f", 0.4157, 0.125, 0.125]], "relaxed_in": "r²SCAN", "starting_structure": "a calculated one from the Alexandria database"}, "ground_state": {"method": "r²SCAN", "program": "dft", "energy_above_hull_meV_per_atom": 0, "magnetic_order": "none"}, "notes_on_the_results": {"notes": ["In 10²¹ V/m², Vzz comes out as +1.55 (asymmetry 0.00) at Pd. That isn't given as a value, since it's what is left of large parts that cancel, on which our codes have disagreed.", "By Löwdin's projections, O2's p orbital along the axis of Vzz holds 1.78 electrons, and the two across it 1.53 each on average. These counts move charge from anions to cations, so they compare only between sites with like neighbours, and to about 0.03 electron. In our tests such counts followed large changes of a gradient, but not always those of about 10%."]}, "run_times": {"this_property": ["r²SCAN single point with electric field gradients (22 atoms, 6×6×6 k-mesh): 17 s on 4 vCPUs (Intel Xeon).", "r²SCAN single point (22 atoms, 6×6×6 k-mesh): 22 s on 4 vCPUs (Intel Xeon).", "Together these used 2.6 vCPU-minutes."]}}